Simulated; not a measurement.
{"formula": "Dy2Cu(SO4)2(TeO3)2", "space_group": "P-1", "property": "surface energy and band edges", "of": {"face": "(0 1 1)", "termination": "half a plane of O, with half a plane of S2O2 at 1.17 Å, O at 1.51 Å, half a plane of O at 2.39 Å and Dy at 3.01 Å beneath it as cut"}, "method": {"name": "r²SCAN on a slab", "program": "our DFT code", "known_error": "Magnets with a gap are untested, and on ten faces of other crystals ionisation energies were on average 0.8 eV too low in r²SCAN and 0.4 eV off in HSE06, and up to 1.7 and 1.1 too low."}, "notes": ["The slab was started in the crystal's magnetic order, and no other was tried at the face.", "The moments are sizes, for each element's outermost atoms, however deep those lie. Each is within a sphere whose radius is about 0.4 of its atom's shortest bond, so a change in that bond at the face changes the value by that alone.", "The cut isn't flat, but goes round some atoms.", "The cut breaks 4.8 Cu–O (2.31 Å) and 4.8 Dy–O (2.42 Å) bonds per nm², for the two new faces together.", "The slab's atoms weren't shaken in DFT, so any distortion that orders the orbitals at the face may have been missed. In our tests with a U on six faces whose ions have a choice of orbitals, shaking lowered two surface energies, by 12 and 23%.", "The band edges leave out the 4f levels of Dy, which may really lie in the gap and set the ionisation energy or the affinity.", "The slab is bare and stoichiometric. A learned potential (PET-OMat) chose its cut and starting positions, from which r²SCAN relaxed it, with its middle held. A reconstruction may have been missed.", "The values leave out spin–orbit coupling.", "The remaining notes are on the crystal's structure and ground state.", "Dy is calculated as trivalent, with its 4f electrons held in the core, so their moment and levels are left out. Its PAW file is pslibrary's, regenerated with an added f projector that was set by agreement with VASP.", "The ground state's values with spin–orbit coupling are our DFT code's without it, plus the changes that VASP finds in r²SCAN, since our DFT code can't add it with our PAW files that hold 4f electrons in the core.", "r²SCAN can choose the wrong magnetic order, or give one to a crystal that really has none."], "caution": "The crystal's structure or ground state is in some doubt; see the notes after the results.", "structure": {"cell": {"a": 5.159, "b": 7.832, "c": 8.118, "alpha": 62.38, "beta": 74.08, "gamma": 85.28}, "sites": [["Dy", "2i", 0.066, 0.2501, 0.5209], ["Cu", "1a", 0, 0, 0], ["Te", "2i", 0.4926, 0.7273, 0.1531], ["S", "2i", 0.257, 0.7459, 0.7504], ["O", "2i", 0.1413, 0.743, 0.9371], ["O", "2i", 0.1485, 0.5837, 0.7385], ["O", "2i", 0.1763, 0.921, 0.5934], ["O", "2i", 0.2524, 0.9275, 0.1569], ["O", "2i", 0.2536, 0.5591, 0.3888], ["O", "2i", 0.2708, 0.1866, 0.7562], ["O", "2i", 0.4469, 0.2599, 0.287]], "relaxed_in": "r²SCAN", "starting_structure": "a measured one from the Crystallography Open Database", "slab": {"atoms": 126, "thickness_A": 20.0, "surface_cell": {"a": 8.26, "b": 10.32, "gamma": 79.0}}}, "values": {"surface_energy_J_per_m2": 0.48, "ionisation_energy_eV": 8.65, "electron_affinity_eV": 6.97, "gap_at_face_eV": 1.68, "tensile_surface_stress_averaged_over_directions_N_per_m": 0.5, "outer_atoms_move_out_from_slab_middle_A": {"O": -0.09}, "moment_within_spheres_of_topmost_atoms_μB": {"Cu": 0.67}, "their_moment_within_spheres_in_the_crystal_μB": {"Cu": 0.69}}, "ground_state": {"method": "r²SCAN", "program": "our DFT code", "energy_above_hull_meV_per_atom": 0, "magnetic_order_without_4f_moments": "antiferromagnetic"}, "notes_on_the_results": {"notes": ["A calculation of the band edges in HSE06 failed.", "The remaining notes are on the crystal's structure and ground state.", "Without a U, the gap in r²SCAN of a compound with moments on an open d shell can be several times too narrow."]}, "run_times": {"this_property": ["The learned potential PET-OMat, first guess at the structure, which DFT may not use (42 atoms): 21 s on 4 vCPUs (AMD EPYC).", "The learned potential PET-OMat, screening and relaxations of candidate slabs, 4 runs: from 4.2 min (at most 96 atoms, 1 face) to 25 min (at most 200 atoms, 9 faces) on 16 vCPUs (AMD EPYC), summing to 42 min.", "Our DFT code, r²SCAN relaxation in a fixed cell, 8 runs (spin-polarised, cell with vacuum): from 94 s (84 atoms, 4 k-points, 6 steps) to 6.9 min (126 atoms, 9 k-points, 7 steps) on 16 vCPUs (AMD EPYC), summing to 25 min.", "Our DFT code, r²SCAN single point, 16 runs (spin-polarised): from 24 s (42 atoms, 24 k-points) to 5.6 min (126 atoms, 12 k-points, cell with vacuum) on 16 vCPUs (AMD EPYC), summing to 22 min.", "Our DFT code, r²SCAN single point with band energies, 5 runs (spin-polarised): from 18 s (42 atoms, 18 k-points, bands at 1 k-point) to 7.0 min (126 atoms, 12 k-points, bands at 17 k-points, cell with vacuum) on 16 vCPUs (AMD EPYC), summing to 20 min.", "Our DFT code, HSE06 single point with band energies (42 atoms, 18 k-points, bands at 2 k-points, spin-polarised): 9.3 min on 32 vCPUs (AMD EPYC).", "Our DFT code, HSE06 single point, 2 runs (84 atoms, 4 k-points, spin-polarised, cell with vacuum): 90 min to 1.9 h each on 32 vCPUs.", "Our DFT code, HSE06 single point, unfinished, 2 runs (84 atoms, spin-polarised, cell with vacuum): 5.0 h (4 k-points) and 5.0 h (6 k-points) on 32 vCPUs (AMD EPYC).", "Together these used 462 vCPU-hours.", "These runs were for 4 cuts of its faces together."]}}